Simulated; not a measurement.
{"formula": "Lu2GeO5", "space_group": "C2/c", "property": "lattice thermal conductivity", "of": {"temperature_K": 300}, "method": {"name": "the phonons' Boltzmann equation with three-phonon, four-phonon and isotope scattering, and wave-like tunnelling between branches, on forces from r²SCAN", "program": "The DFT code, phono3py 4.13 and FourPhonon 1.3, with our own scripts for the force constants", "known_error": "In our test of r²SCAN near 300 K on 44 crystals that are bonded in three dimensions, it lay typically 13% above single crystals' measured values and 50% above polycrystals', and one in ten was off by a factor of 2."}, "notes": ["The crystal is taken as perfectly ordered, and any mixing of its elements on one kind of site, as in a solid solution, would usually lower the conductivity, and greatly if their masses differ widely.", "The conductivity is a mean over directions, for the perfect lattice as it is at 0 K, whether or not that survives to this temperature.", "The force constants were fitted to the forces in 70 randomly displaced supercells, with Born charges found by perturbation theory with r²SCAN.", "The strongest bonds set the cubic forces' share, which says little of a loosely held atom.", "The carriers' medians are weighted by the heat that each mode carries, and that of the free path needn't be the product of the other two. These medians follow whichever modes still carry the heat, so more scattering can raise them.", "Branches are counted from the lowest at each wavevector.", "The phonons' mesh has 210 wavevectors, and a listed mode's share of the heat is that of all its equivalent wavevectors together. The modes nearest Γ also stand for the longer waves that the mesh misses, so their shares, and those of the lowest frequencies, depend on the mesh.", "Tunnelling between branches is in the conductivity, and is left out of the shares of the heat and of the medians.", "An element's sites are numbered in the order in which the structure lists them.", "Wavevectors q are in the reciprocal axes of the conventional cell.", "The remaining notes are on the crystal's structure and ground state.", "The gap in r²SCAN is typically 20 to 30% too narrow, by our tests."], "caution": "The crystal's structure or ground state is in some doubt; see the notes after the results.", "values": {"conductivity_W_per_m_K": 2.5, "conductivity_by_axis_W_per_m_K": {"a": 2.7, "b": 2.6, "c": 2.3}, "principal_conductivities_W_per_m_K": [2.2, 2.6, 2.8], "isotopically_pure_conductivity_W_per_m_K": 2.6, "conductivity_in_100_nm_grains_W_per_m_K": 2.0, "conductivity_by_axis_within_one_100_nm_grain_W_per_m_K": {"a": 2.0, "b": 2.1, "c": 1.9}, "frequency_below_which_heat_is_carried_in_100_nm_grains_cm-1": {"50%": 54, "90%": 224}, "percent_of_heat_by_the_lowest_three_branches_in_100_nm_grains": 58, "lattice_thermal_diffusivity_mm2_per_s": 1.1, "isochoric_heat_capacity_MJ_per_m3_K": 2.36, "heat_carriers": {"median_free_path_nm": 21, "median_speed_km_per_s": 2.2, "median_lifetime_ps": 8.5, "percent_of_heat_capacity_that_carries_half_the_heat": 0.73}, "frequency_below_which_heat_is_carried_cm-1": {"50%": 45, "90%": 166}, "percent_of_heat_by_frequency_cm-1": {"0 to 50": 58, "50 to 100": 25, "100 to 150": 7, "150 to 200": 3, "200 to 250": 1, "250 to 300": 1, "300 to 350": 2, "over 350": 5}, "percent_of_heat_by_branch": {"1": 26, "2": 30, "3": 12, "4": 4, "5": 3, "6": 2, "7 to 96": 24}, "modes_that_carry_the_most_heat": [{"branch": 1, "at": "q = (1/3, 0, 0)", "equivalent_wavevectors": 2, "frequency_cm-1": 25, "speed_km_per_s": 2.7, "lifetime_ps": 67, "percent_of_heat": 4.0}, {"branch": 2, "at": "q = (0, 1/7, 0)", "equivalent_wavevectors": 2, "frequency_cm-1": 21, "speed_km_per_s": 2.9, "lifetime_ps": 55, "percent_of_heat": 3.3}, {"branch": 2, "at": "q = (0, 0, 1/5)", "equivalent_wavevectors": 2, "frequency_cm-1": 22, "speed_km_per_s": 3.9, "lifetime_ps": 26, "percent_of_heat": 3.1}, {"branch": 2, "at": "q = (1/3, 1/7, −1/5)", "equivalent_wavevectors": 4, "frequency_cm-1": 32, "speed_km_per_s": 2.8, "lifetime_ps": 26, "percent_of_heat": 2.7}, {"branch": 2, "at": "q = (1/3, 0, −1/5)", "equivalent_wavevectors": 2, "frequency_cm-1": 20, "speed_km_per_s": 2.9, "lifetime_ps": 38, "percent_of_heat": 2.7}, {"branch": 1, "at": "q = (0, 1/7, 0)", "equivalent_wavevectors": 2, "frequency_cm-1": 16, "speed_km_per_s": 2.2, "lifetime_ps": 55, "percent_of_heat": 2.0}, {"branch": 2, "at": "q = (1/3, 1/7, 0)", "equivalent_wavevectors": 4, "frequency_cm-1": 34, "speed_km_per_s": 2.9, "lifetime_ps": 18, "percent_of_heat": 1.9}, {"branch": 1, "at": "q = (1/3, 0, −1/5)", "equivalent_wavevectors": 2, "frequency_cm-1": 18, "speed_km_per_s": 2.0, "lifetime_ps": 58, "percent_of_heat": 1.9}], "heat_capacity_weighted_anharmonic_linewidth_percent_of_frequency": 2.3, "cubic_forces_at_classical_thermal_displacements_percent_of_harmonic": 15, "four_phonon_percent_of_heat_carrying_phonons_scattering": 12, "tunnelling_percent_of_conductivity": 16}, "structure": {"cell": {"a": 14.686, "b": 6.734, "c": 10.281, "beta": 121.82}, "sites": [["Lu", "8f", 0.0361, 0.2416, 0.4676], ["Lu", "8f", 0.137, 0.1271, 0.8389], ["Ge", "8f", 0.1857, 0.4035, 0.3081], ["O", "8f", 0.0166, 0.0987, 0.8973], ["O", "8f", 0.0834, 0.4889, 0.1299], ["O", "8f", 0.118, 0.2001, 0.3286], ["O", "8f", 0.1946, 0.1577, 0.6775], ["O", "8f", 0.2054, 0.4227, 0.9459]], "relaxed_in": "r²SCAN", "starting_structure": "a calculated one from the Materials Project"}, "ground_state": {"method": "r²SCAN", "program": "dft", "energy_above_hull_meV_per_atom": 19, "magnetic_order": "none"}, "notes_on_the_results": {"notes": ["The direction of the lowest principal value lies 12° from the normal to a and b.", "The conductivity would be 12% higher without four-phonon scattering, and unchanged in the relaxation-time approximation.", "Our own correction for the longest sound waves, which phono3py's mesh samples poorly, gives 14% of the conductivity.", "The grains' walls are taken to scatter every phonon. The conductivity in grains includes 0.42 W/(m K) of tunnelling, which was calculated again with the walls' scattering added to the modes' widths. The values by axis within one grain include tunnelling.", "Tunnelling isn't calculated again for the mean values without four-phonon scattering and with one isotope of each element, but is held at 0.42 W/(m K).", "By the fitted force constants, the lowest optical mode at Γ is 57 cm⁻¹, with 74% of its kinetic energy on Lu (62% on Lu2 and 13% on Lu1) and 16% on O; and the lowest mode of the waves that double the cell, at q = (1, 0, 1/2), is 37 cm⁻¹, moving the atoms mostly along b, with 72% of its kinetic energy on Lu (48% on Lu2 and 24% on Lu1), 17% on O and 11% on Ge. Under 40 cm⁻¹ the fit can be off by tens of cm⁻¹, and can hide a weak instability. A mode can be low because its atoms are heavy, so these shares needn't show which atom is held most loosely.", "A separate calculation of its harmonic spectrum, by frozen waves, found no imaginary mode at its own wavevectors.", "The remaining notes are on the crystal's structure and ground state.", "Another structure of this formula, one from the Materials Project in space group P2_1/c, lies 6 meV per atom below the crystal."]}, "run_times": {"this_property": ["Drawing of randomly displaced supercells: 4 s on 4 vCPUs (AMD EPYC).", "r²SCAN single point, 41 runs: from 11 s (96 atoms, 2 k-points) to 64 s (160 atoms, 4 k-points) on 16 vCPUs, summing to 19 min.", "r²SCAN single point, 32 runs: from 32 s (96 atoms, 2 k-points) to 7.4 min (160 atoms, 2 k-points) on 4 vCPUs, summing to 56 min.", "r²SCAN single point (128 atoms, 4 k-points): 3 s on one H100 GPU.", "r²SCAN DFPT permittivity and Born charges with their ground state (32 atoms, 30 k-points, further k-points of its own for the field's response): 59 s on 16 vCPUs (Intel Xeon).", "phono3py and FourPhonon, phonon Boltzmann transport with three-phonon scattering and randomly sampled four-phonon processes, after a fit of force constants to given forces (32 atoms, 210 three-phonon q-points): 11 min on 16 vCPUs (Intel Xeon).", "Together these used 12 vCPU-hours and 3 s of an H100."]}}